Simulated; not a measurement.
{"series": "Ions by the loss of X from AsFX2, in the gas", "what_changes": "the ligand X", "about": "These values are gathered from the members' own records, and the series may have further members that aren't given here. A pair of members is compared in the methods that have both. The methods disagree on it if two put it in opposite orders, each by more than any stated margin, and it's otherwise too close to tell if one is within that margin. Signs are counted likewise. A percentage is null where the mean size is within the margin. Agreement between methods doesn't show that they're right.", "quantities": [{"quantity": "the threshold at 0 K of dissociative attachment, with the electron on what is lost, in eV", "methods_and_checks": ["A threshold is the least energy that an electron has to bring for the parts at rest, with no barrier or resonance calculated, and a negative one means that the step gives out energy. Single points in PySCF, in a triple-zeta basis with diffuse functions (quadruple zeta for CCSD(T)), on ωB97X-D3(BJ) structures, with a shared spin–orbit shift and, unless the value is vertical, zero-point energy. A member may never have been made. Each ion has the lowest form that any start reached. Other isomers weren't searched for, and may lie lower. Thresholds of attachment aren't checked against measurements."], "members": [{"member": "e⁻ + AsFCl2 → AsFCl + Cl⁻ (X = Cl)", "ωB97M-V": -0.28, "PBE0-D3(BJ)": -0.21, "r²SCAN-D4": -0.23, "B2GP-PLYP-D3(BJ)": -0.26, "CCSD(T)": -0.23}, {"member": "e⁻ + AsFBr2 → AsFBr + Br⁻ (X = Br)", "ωB97M-V": -0.63, "PBE0-D3(BJ)": -0.54, "r²SCAN-D4": -0.56, "B2GP-PLYP-D3(BJ)": -0.57, "CCSD(T)": -0.61}], "agreement": {"margin": 0.05, "all methods": {"on_each_member's_sign": {"agree": 2, "disagree": 0}, "on_each_pair's_order": {"agree": 1, "disagree": 0}}, "PBE0-D3(BJ) against ωB97M-V": {"on_each_member's_sign": {"agree": 2, "disagree": 0}, "on_each_pair's_order": {"agree": 1, "disagree": 0}, "mean_difference": 0.08, "mean_absolute_difference_as_percent_of_the_mean_size": 17.6, "mean_absolute_difference_in_changes_between_members_as_percent_of_their_mean_size": 5.7}, "r²SCAN-D4 against ωB97M-V": {"on_each_member's_sign": {"agree": 2, "disagree": 0}, "on_each_pair's_order": {"agree": 1, "disagree": 0}, "mean_difference": 0.06, "mean_absolute_difference_as_percent_of_the_mean_size": 13.2, "mean_absolute_difference_in_changes_between_members_as_percent_of_their_mean_size": 5.7}, "B2GP-PLYP-D3(BJ) against ωB97M-V": {"on_each_member's_sign": {"agree": 2, "disagree": 0}, "on_each_pair's_order": {"agree": 1, "disagree": 0}, "mean_difference": 0.04, "mean_absolute_difference_as_percent_of_the_mean_size": 8.8, "mean_absolute_difference_in_changes_between_members_as_percent_of_their_mean_size": 11.4}, "CCSD(T) against ωB97M-V": {"on_each_member's_sign": {"agree": 2, "disagree": 0}, "on_each_pair's_order": {"agree": 1, "disagree": 0}, "mean_difference": 0.035, "mean_absolute_difference_as_percent_of_the_mean_size": 7.7, "mean_absolute_difference_in_changes_between_members_as_percent_of_their_mean_size": 8.6}}}, {"quantity": "the threshold at 0 K of dissociative ionisation, in eV", "methods_and_checks": ["A threshold is the least energy that an electron has to bring for the parts at rest, with no barrier or resonance calculated, and a negative one means that the step gives out energy. Single points in PySCF, in a triple-zeta basis with diffuse functions (quadruple zeta for CCSD(T)), on ωB97X-D3(BJ) structures, with a shared spin–orbit shift and, unless the value is vertical, zero-point energy. A member may never have been made. Each ion has the lowest form that any start reached. Other isomers weren't searched for, and may lie lower. The check that follows covers only the members that are marked as within it. On 16 measured thresholds of dissociative ionisation (of halomethanes, three hydrides and three carbonyls), ωB97M-V is off by a mean of 0.25 eV (2.1%), which passes the limit of 3% that was set beforehand, as do its trends."], "members": [{"member": "e⁻ + AsFCl2 → AsFCl⁺ + Cl + 2 e⁻ (X = Cl)", "ωB97M-V": 12.08, "PBE0-D3(BJ)": 12.18, "r²SCAN-D4": 12.21, "B2GP-PLYP-D3(BJ)": 12.04, "CCSD(T)": 12.07}, {"member": "e⁻ + AsFBr2 → AsFBr⁺ + Br + 2 e⁻ (X = Br)", "ωB97M-V": 11.26, "PBE0-D3(BJ)": 11.44, "r²SCAN-D4": 11.48, "B2GP-PLYP-D3(BJ)": 11.3, "CCSD(T)": 11.29}], "agreement": {"margin": 0.05, "all methods": {"on_each_member's_sign": {"agree": 2, "disagree": 0}, "on_each_pair's_order": {"agree": 1, "disagree": 0}}, "PBE0-D3(BJ) against ωB97M-V": {"on_each_member's_sign": {"agree": 2, "disagree": 0}, "on_each_pair's_order": {"agree": 1, "disagree": 0}, "mean_difference": 0.14, "mean_absolute_difference_as_percent_of_the_mean_size": 1.2, "mean_absolute_difference_in_changes_between_members_as_percent_of_their_mean_size": 9.8}, "r²SCAN-D4 against ωB97M-V": {"on_each_member's_sign": {"agree": 2, "disagree": 0}, "on_each_pair's_order": {"agree": 1, "disagree": 0}, "mean_difference": 0.175, "mean_absolute_difference_as_percent_of_the_mean_size": 1.5, "mean_absolute_difference_in_changes_between_members_as_percent_of_their_mean_size": 11.0}, "B2GP-PLYP-D3(BJ) against ωB97M-V": {"on_each_member's_sign": {"agree": 2, "disagree": 0}, "on_each_pair's_order": {"agree": 1, "disagree": 0}, "mean_difference": 0.0, "mean_absolute_difference_as_percent_of_the_mean_size": 0.3, "mean_absolute_difference_in_changes_between_members_as_percent_of_their_mean_size": 9.8}, "CCSD(T) against ωB97M-V": {"on_each_member's_sign": {"agree": 2, "disagree": 0}, "on_each_pair's_order": {"agree": 1, "disagree": 0}, "mean_difference": 0.01, "mean_absolute_difference_as_percent_of_the_mean_size": 0.2, "mean_absolute_difference_in_changes_between_members_as_percent_of_their_mean_size": 4.9}}}, {"quantity": "the threshold at 0 K of dissociative attachment, with the electron on what remains, in eV", "methods_and_checks": ["A threshold is the least energy that an electron has to bring for the parts at rest, with no barrier or resonance calculated, and a negative one means that the step gives out energy. Single points in PySCF, in a triple-zeta basis with diffuse functions (quadruple zeta for CCSD(T)), on ωB97X-D3(BJ) structures, with a shared spin–orbit shift and, unless the value is vertical, zero-point energy. A member may never have been made. Each ion has the lowest form that any start reached. Other isomers weren't searched for, and may lie lower. Thresholds of attachment aren't checked against measurements."], "members": [{"member": "e⁻ + AsFCl2 → AsFCl⁻ + Cl (X = Cl)", "ωB97M-V": 1.83, "PBE0-D3(BJ)": 1.93, "r²SCAN-D4": 2.02, "B2GP-PLYP-D3(BJ)": 1.84, "CCSD(T)": 1.8}, {"member": "e⁻ + AsFBr2 → AsFBr⁻ + Br (X = Br)", "note": "The methods disagree on the spin of AsFBr⁻: the triplet is lower in r²SCAN-D4, by up to 0.04 eV. The relaxed AsFBr⁻ is taken as the singlet in every method.", "ωB97M-V": 1.03, "PBE0-D3(BJ)": 1.26, "r²SCAN-D4": 1.36, "B2GP-PLYP-D3(BJ)": 1.17, "CCSD(T)": 1.06}], "agreement": {"margin": 0.05, "all methods": {"on_each_member's_sign": {"agree": 2, "disagree": 0}, "on_each_pair's_order": {"agree": 1, "disagree": 0}}, "PBE0-D3(BJ) against ωB97M-V": {"on_each_member's_sign": {"agree": 2, "disagree": 0}, "on_each_pair's_order": {"agree": 1, "disagree": 0}, "mean_difference": 0.165, "mean_absolute_difference_as_percent_of_the_mean_size": 11.5, "mean_absolute_difference_in_changes_between_members_as_percent_of_their_mean_size": 16.3}, "r²SCAN-D4 against ωB97M-V": {"on_each_member's_sign": {"agree": 2, "disagree": 0}, "on_each_pair's_order": {"agree": 1, "disagree": 0}, "mean_difference": 0.26, "mean_absolute_difference_as_percent_of_the_mean_size": 18.2, "mean_absolute_difference_in_changes_between_members_as_percent_of_their_mean_size": 17.5}, "B2GP-PLYP-D3(BJ) against ωB97M-V": {"on_each_member's_sign": {"agree": 2, "disagree": 0}, "on_each_pair's_order": {"agree": 1, "disagree": 0}, "mean_difference": 0.075, "mean_absolute_difference_as_percent_of_the_mean_size": 5.2, "mean_absolute_difference_in_changes_between_members_as_percent_of_their_mean_size": 16.2}, "CCSD(T) against ωB97M-V": {"on_each_member's_sign": {"agree": 2, "disagree": 0}, "on_each_pair's_order": {"agree": 1, "disagree": 0}, "mean_difference": 0.0, "mean_absolute_difference_as_percent_of_the_mean_size": 2.1, "mean_absolute_difference_in_changes_between_members_as_percent_of_their_mean_size": 7.5}}}]}